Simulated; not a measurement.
{"material": "monolayer GeS on Re(10-10)", "family": "contacts to monolayer semiconductors", "design": {"channel": "GeS", "contact": "Re", "face": "(10-10)"}, "system": "monolayer GeS on Re(10-10)", "channel": "GeS", "contact": "Re", "contact_structure": "hcp", "contact_face": "(10-10)", "method": "One unstrained sheet on a slab of the contact, relaxed in r²SCAN+rVV10 by our DFT code, with 0.1 eV of Gaussian smearing, from a structure that the learned potential PET-MAD had chosen and relaxed. The free sheet's HSE06 band edges, with spin–orbit shifts from r²SCAN in VASP, are placed by the electrostatic potential at the sheet's innermost atoms. The values are the cells' weighted mean.", "check_against_measurements": {"summary": "Against published spectra of 18 monolayers on clean conductors (such as those of Bruix et al.), hole barriers were 0.20 eV off (root mean square, and 0.64 at worst), and the change from one channel to another 0.13 eV off, while three monolayer transistors' electron barriers (Xing et al. and Liu et al.) were 0.16 to 0.63 eV under the calculated ones. The change from one contact to another is much less sure: in those spectra it was 0.23 eV off, no better than predicting no change (0.20), and in devices, mostly of thicker flakes that were calculated as one sheet, it was 0.34 eV off against 0.42, a gain that rests on one laboratory's series, with only 5 of 14 large calculated changes measured at half their size or more. One more measured contact gave no result, as its relaxation didn't settle. A later comparison, with one spectrum each of MoSSe, WSSe, PtTe₂, phosphorene, arsenene and PbI₂ (such as that of Sakano et al.), was worse: their hole barriers were 0.38 eV off (0.73 for phosphorene), and a change of channel 0.41 eV, against 0.73 for predicting none. Beyond those, only the dichalcogenides of Mo and W, PtSe₂, InSe and GaSe were compared. The other properties, the metallic compounds and most of the other contacts weren't.", "properties": {"electron barrier": {"bar": "missed, with an error of 0.23 eV in a change of contact in spectra, against 0.20 for predicting no change, though it met the bar in devices and, over all the spectra, for a change of channel", "least_change_taken_as_resolved": "0.45 eV"}, "hole barrier": {"bar": "missed, with an error of 0.23 eV in a change of contact in spectra, against 0.20 for predicting no change, though it met the bar in devices and, over all the spectra, for a change of channel", "least_change_taken_as_resolved": "0.45 eV"}}, "failed": {"a barrier's change between two contacts, against spectra": "an error in a change of 0.23 eV, against a bar of 0.40 and 0.20 for predicting no change, though it beat that against devices"}}, "limits": "This is an ideal, clean and static contact to an undoped sheet, unlike a metal that is evaporated straight onto one. The free sheet's edges are moved rigidly, which leaves out the contact's screening of the gap and the mixing of their states. Barriers read from transistors can be far lower. Only pure Fe, Co and Ni have spin, and no charge density wave is looked for, though a contact's free top layer can relax into one. The sheet can shift one thin slab's work function by up to about 0.3 eV.", "caution": "Some of these results are doubtful; see the notes after them.", "definitions": "The electron barrier is the sheet's conduction edge less the Fermi level, and the hole barrier the Fermi level less its valence edge. The spacing is between the two facing planes of atoms. The work of separation parts the two without letting either relax.", "free_sheet": {"structure": "puckered", "lattice_A": [3.532, 4.607], "ionisation_energy_eV": 5.555, "electron_affinity_eV": 3.155}, "values": {"electron_barrier_eV": 0.756, "hole_barrier_eV": 1.643, "work_function_of_slab_underside_eV": 4.881, "vacuum_level_change_on_adding_sheet_eV": -0.806, "rigid_work_of_separation_J_per_m2": 3.401, "spacing_between_outer_planes_A": 1.662}, "cells": [{"contact_thickness": "8 planes", "contact_strains": [0.0347, -0.0371], "area_A2": 48.82, "weight": 0.5, "values": {"electron_barrier_eV": 0.756, "hole_barrier_eV": 1.643, "work_function_of_slab_underside_eV": 4.885, "vacuum_level_change_on_adding_sheet_eV": -0.812, "rigid_work_of_separation_J_per_m2": 3.417, "spacing_between_outer_planes_A": 1.663}, "largest_force_eV_per_A": 0.03, "structure_from_learned_potential": {"cell_A": [[0.0, 4.607, 0.0], [-10.597, 0.0, 0.0], [0.0, 0.0, 26.336]], "symbols": ["Ge", "Ge", "S", "S", "Ge", "Ge", "S", "S", "Ge", "Ge", "S", "S", "Re", "Re", "Re", "Re", "Re", "Re", "Re", "Re", "Re", "Re", "Re", "Re", "Re", "Re", "Re", "Re", "Re", "Re", "Re", "Re", "Re", "Re", "Re", "Re", "Re", "Re", "Re", "Re", "Re", "Re", "Re", "Re"], "positions_A": [[-12.2, 3.212, 16.474], [-11.057, 5.208, 19.336], [-12.781, 3.652, 18.728], [-10.907, 5.959, 17.06], [-9.274, 3.132, 16.547], [-7.486, 5.209, 19.336], [-9.269, 3.688, 18.938], [-7.638, 5.958, 17.058], [-6.344, 3.212, 16.473], [-3.974, 5.264, 18.787], [-5.763, 3.649, 18.725], [-3.973, 5.734, 16.366], [-0.018, 0.093, 15.016], [-2.668, -0.023, 14.76], [-5.277, -0.024, 14.758], [-7.927, 0.094, 15.013], [-9.273, 2.334, 14.032], [-1.323, 2.279, 13.988], [-3.974, 2.318, 14.026], [-6.624, 2.279, 13.988], [-9.273, 0.0, 12.479], [-1.325, 0.0, 12.479], [-3.974, 0.0, 12.479], [-6.623, 0.0, 12.479], [-7.948, 2.303, 11.684], [0.0, 2.303, 11.684], [-2.649, 2.303, 11.684], [-5.299, 2.303, 11.684], [-7.948, 0.0, 10.052], [0.0, 0.0, 10.052], [-2.649, 0.0, 10.052], [-5.299, 0.0, 10.052], [-6.623, 2.303, 9.252], [-9.273, 2.303, 9.252], [-1.325, 2.303, 9.252], [-3.974, 2.303, 9.252], [-6.623, 0.0, 7.653], [-9.273, 0.0, 7.653], [-1.325, 0.0, 7.653], [-3.974, 0.0, 7.653], [-5.299, 2.303, 7.0], [-7.948, 2.303, 7.0], [0.0, 2.303, 7.0], [-2.649, 2.303, 7.0]]}, "structure_after_dft": {"cell_A": [[0.0, 4.607, 0.0], [-10.597, 0.0, 0.0], [0.0, 0.0, 26.336]], "symbols": ["Ge", "Ge", "S", "S", "Ge", "Ge", "S", "S", "Ge", "Ge", "S", "S", "Re", "Re", "Re", "Re", "Re", "Re", "Re", "Re", "Re", "Re", "Re", "Re", "Re", "Re", "Re", "Re", "Re", "Re", "Re", "Re", "Re", "Re", "Re", "Re", "Re", "Re", "Re", "Re", "Re", "Re", "Re", "Re"], "positions_A": [[-12.171, 3.273, 16.528], [-11.057, 5.271, 19.318], [-12.779, 3.646, 18.794], [-10.91, 5.979, 17.006], [-9.273, 3.214, 16.534], [-7.488, 5.27, 19.318], [-9.273, 3.725, 18.954], [-7.635, 5.978, 17.006], [-6.374, 3.273, 16.528], [-3.974, 5.25, 18.838], [-5.766, 3.646, 18.793], [-3.974, 5.7, 16.4], [-0.031, 0.086, 14.965], [-2.66, -0.044, 14.769], [-5.288, -0.043, 14.769], [-7.917, 0.086, 14.966], [-9.272, 2.304, 14.023], [-1.32, 2.296, 13.975], [-3.974, 2.311, 14.036], [-6.628, 2.296, 13.976], [-9.273, 0.0, 12.479], [-1.325, 0.0, 12.479], [-3.974, 0.0, 12.479], [-6.623, 0.0, 12.479], [-7.948, 2.303, 11.668], [0.0, 2.303, 11.668], [-2.649, 2.303, 11.668], [-5.299, 2.303, 11.668], [-7.948, 0.0, 10.071], [0.0, 0.0, 10.071], [-2.649, 0.0, 10.071], [-5.299, 0.0, 10.071], [-6.623, 2.303, 9.259], [-9.273, 2.303, 9.259], [-1.325, 2.303, 9.259], [-3.974, 2.303, 9.259], [-6.623, 0.0, 7.664], [-9.273, 0.0, 7.664], [-1.325, 0.0, 7.664], [-3.974, 0.0, 7.664], [-5.299, 2.303, 7.005], [-7.948, 2.303, 7.005], [0.0, 2.303, 7.005], [-2.649, 2.303, 7.005]]}}, {"contact_thickness": "10 planes", "contact_strains": [0.0347, -0.0371], "area_A2": 48.82, "weight": 0.5, "values": {"electron_barrier_eV": 0.757, "hole_barrier_eV": 1.643, "work_function_of_slab_underside_eV": 4.877, "vacuum_level_change_on_adding_sheet_eV": -0.801, "rigid_work_of_separation_J_per_m2": 3.385, "spacing_between_outer_planes_A": 1.661}, "largest_force_eV_per_A": 0.029, "structure_from_learned_potential": {"cell_A": [[0.0, 4.607, 0.0], [-10.597, 0.0, 0.0], [0.0, 0.0, 28.739]], "symbols": ["Ge", "Ge", "S", "S", "Ge", "Ge", "S", "S", "Ge", "Ge", "S", "S", "Re", "Re", "Re", "Re", "Re", "Re", "Re", "Re", "Re", "Re", "Re", "Re", "Re", "Re", "Re", "Re", "Re", "Re", "Re", "Re", "Re", "Re", "Re", "Re", "Re", "Re", "Re", "Re", "Re", "Re", "Re", "Re", "Re", "Re", "Re", "Re", "Re", "Re", "Re", "Re"], "positions_A": [[-12.199, 3.212, 18.876], [-11.056, 5.208, 21.739], [-12.779, 3.651, 21.131], [-10.906, 5.961, 19.464], [-9.274, 3.133, 18.947], [-7.486, 5.209, 21.738], [-9.269, 3.689, 21.339], [-7.639, 5.959, 19.462], [-6.346, 3.21, 18.875], [-3.974, 5.26, 21.192], [-5.764, 3.648, 21.128], [-3.974, 5.734, 18.77], [-0.019, 0.095, 17.418], [-2.668, -0.024, 17.163], [-5.277, -0.024, 17.161], [-7.927, 0.095, 17.415], [-9.274, 2.335, 16.432], [-1.324, 2.279, 16.39], [-3.974, 2.317, 16.428], [-6.624, 2.278, 16.389], [-9.273, 0.0, 14.881], [-1.325, 0.0, 14.881], [-3.974, 0.0, 14.881], [-6.623, 0.0, 14.881], [-7.948, 2.303, 14.074], [0.0, 2.303, 14.074], [-2.649, 2.303, 14.074], [-5.299, 2.303, 14.074], [-7.948, 0.0, 12.469], [0.0, 0.0, 12.469], [-2.649, 0.0, 12.469], [-5.299, 0.0, 12.469], [-6.623, 2.303, 11.676], [-9.273, 2.303, 11.676], [-1.325, 2.303, 11.676], [-3.974, 2.303, 11.676], [-6.623, 0.0, 10.057], [-9.273, 0.0, 10.057], [-1.325, 0.0, 10.057], [-3.974, 0.0, 10.057], [-5.299, 2.303, 9.254], [-7.948, 2.303, 9.254], [0.0, 2.303, 9.254], [-2.649, 2.303, 9.254], [-5.299, 0.0, 7.654], [-7.948, 0.0, 7.654], [0.0, 0.0, 7.654], [-2.649, 0.0, 7.654], [-3.974, 2.303, 7.0], [-6.623, 2.303, 7.0], [-9.273, 2.303, 7.0], [-1.325, 2.303, 7.0]]}, "structure_after_dft": {"cell_A": [[0.0, 4.607, 0.0], [-10.597, 0.0, 0.0], [0.0, 0.0, 28.739]], "symbols": ["Ge", "Ge", "S", "S", "Ge", "Ge", "S", "S", "Ge", "Ge", "S", "S", "Re", "Re", "Re", "Re", "Re", "Re", "Re", "Re", "Re", "Re", "Re", "Re", "Re", "Re", "Re", "Re", "Re", "Re", "Re", "Re", "Re", "Re", "Re", "Re", "Re", "Re", "Re", "Re", "Re", "Re", "Re", "Re", "Re", "Re", "Re", "Re", "Re", "Re", "Re", "Re"], "positions_A": [[-12.172, 3.267, 18.93], [-11.055, 5.26, 21.721], [-12.779, 3.638, 21.199], [-10.911, 5.969, 19.405], [-9.273, 3.193, 18.926], [-7.49, 5.259, 21.72], [-9.273, 3.715, 21.352], [-7.634, 5.968, 19.405], [-6.372, 3.267, 18.929], [-3.974, 5.242, 21.245], [-5.766, 3.637, 21.198], [-3.974, 5.703, 18.807], [-0.03, 0.081, 17.361], [-2.663, -0.043, 17.174], [-5.284, -0.042, 17.174], [-7.918, 0.081, 17.362], [-9.272, 2.313, 16.418], [-1.315, 2.299, 16.375], [-3.974, 2.309, 16.43], [-6.632, 2.299, 16.376], [-9.273, 0.0, 14.889], [-1.325, 0.0, 14.889], [-3.974, 0.0, 14.889], [-6.623, 0.0, 14.889], [-7.948, 2.303, 14.06], [0.0, 2.303, 14.06], [-2.649, 2.303, 14.06], [-5.299, 2.303, 14.06], [-7.948, 0.0, 12.484], [0.0, 0.0, 12.484], [-2.649, 0.0, 12.484], [-5.299, 0.0, 12.484], [-6.623, 2.303, 11.671], [-9.273, 2.303, 11.671], [-1.325, 2.303, 11.671], [-3.974, 2.303, 11.671], [-6.623, 0.0, 10.069], [-9.273, 0.0, 10.069], [-1.325, 0.0, 10.069], [-3.974, 0.0, 10.069], [-5.299, 2.303, 9.254], [-7.948, 2.303, 9.254], [0.0, 2.303, 9.254], [-2.649, 2.303, 9.254], [-5.299, 0.0, 7.673], [-7.948, 0.0, 7.673], [0.0, 0.0, 7.673], [-2.649, 0.0, 7.673], [-3.974, 2.303, 7.005], [-6.623, 2.303, 7.005], [-9.273, 2.303, 7.005], [-1.325, 2.303, 7.005]]}}], "notes_on_the_results": {"notes": ["a bond in the sheet has changed by over 10%, so the barriers only say where the free sheet's edges would lie"]}, "run_times": ["starting structure from the learned potential PET-MAD, 2 runs (44 to 52 atoms): 45 to 50 s each on 16 vCPUs (AMD EPYC).", "r²SCAN+rVV10 relaxation in our DFT code, 2 runs (44 to 52 atoms): 136 to 151 s each on 16 vCPUs (AMD EPYC).", "r²SCAN+rVV10 single point in our DFT code, 2 runs (44 to 52 atoms): 67 to 349 s each on 16 vCPUs (AMD EPYC, Intel Xeon).", "r²SCAN+rVV10 single points on the whole and its two parts in our DFT code, 2 runs (44 to 52 atoms): 137 to 311 s each on 16 vCPUs (AMD EPYC, Intel Xeon)."]}